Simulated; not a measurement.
{"formula": "ScNiIn2", "space_group": "Cmcm", "property": "plasma frequency and Fermi velocity", "method": {"name": "r²SCAN", "program": "The DFT code and BoltzTraP2 26.3.1", "known_error": "In our tests on 28 metals, its plasma frequencies missed the measured ones by 13% in the median and were mostly too high, most of all in the magnets Fe and FeSn, at 1.7 and 2.6 times the measured."}, "notes": ["BoltzTraP2 interpolated the bands from 228 irreducible k-points. The sums over the Fermi surface are at 300 K, without spin–orbit coupling. The plasma frequency is Drude's, unscreened. All electrons are taken to have one mean free path λ, which isn't calculated. Correlations that make electrons heavier are left out."], "values": {"plasma_frequency_eV": 3.66, "rms_fermi_velocity_1e5_m_per_s": 4.87, "resistivity_times_mean_free_path_1e-16_ohm_m2": 18.9, "lowest_plasma_frequency_eV": 2.89, "highest_plasma_frequency_eV": 4.35, "resistivity_times_mean_free_path_along_best_axis_1e-16_ohm_m2": 13.6, "resistivity_times_mean_free_path_along_worst_axis_1e-16_ohm_m2": 28.4}, "structure": {"cell": {"a": 4.215, "b": 10.065, "c": 7.154}, "sites": [["Sc", "4c", 0, 0.0679, 0.25], ["Ni", "4c", 0, 0.7918, 0.25], ["In", "8f", 0, 0.3586, 0.0464]], "relaxed_in": "r²SCAN", "starting_structure": "a calculated one from the Alexandria database"}, "ground_state": {"method": "r²SCAN", "program": "dft", "energy_above_hull_meV_per_atom": 14, "magnetic_order": "none"}, "notes_on_the_results": {"notes": ["The plasma frequency is 4.35 eV along a, 3.60 along b and 2.89 along c, with a root mean square of 3.66. On their own k-mesh, these sums have 0.41 states per eV and atom at the Fermi level.", "The resistivity times λ is 13.6 × 10⁻¹⁶ Ω m² along a, 20.2 along b and 28.4 along c, with a harmonic mean of 18.9."]}, "run_times": {"this_property": ["r²SCAN single point with band energies (8 atoms, 288 k-points, bands at 102 k-points): 26 s on 4 vCPUs (AMD EPYC).", "r²SCAN single point with band energies, 2 runs (8 atoms, 288 k-points): 7 s (bands at 228 k-points) and 13 s (bands at 320 k-points) on 16 vCPUs (AMD EPYC).", "BoltzTraP2, band interpolation and Boltzmann transport, 2 runs (8 atoms): 5 s (5 bands, 102 irreducible k-points) and 5 s (6 bands, 228 irreducible k-points) on 4 vCPUs (Intel Xeon).", "Together these used 7.7 vCPU-minutes."]}}